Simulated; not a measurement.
{"material": "amorphous Al₇₄Hf₁₃Mg₁₃ oxide", "family": "amorphous high-κ oxides", "design": {"base": "Al", "second": "Hf", "second_percent": 13, "third": "Mg", "third_percent": 13, "fourth": null, "fourth_percent": 0, "nitrogen": 0}, "nominal_atomic_percent": {"Al": 29.6, "Hf": 5.2, "Mg": 5.2, "O": 60.0}, "method": "One cell of this glass, which learned potentials quenched from the melt and DFT then relaxed. One cell's values scatter about the glass's. Springs kept the hot anions from pairing. So fast a quench leaves more disorder than a real glass has, and the composition may really crystallise or unmix. VASP then calculated the cells in r²SCAN+rVV10 at one k-point, without spin. A cell counts as relaxed if no force is over 0.15 eV/Å. A learned potential proposes how the ions follow a strain or a field, and directions in which it slides are pinned. That can leave one cell's modulus a fifth too high. The moduli are Voigt's averages, an upper bound. Neighbours are counted within 1.32 times the cation's usual distance to its three nearest anions, and their means are over the cations. The mean bond length averages each kind of bond's median. The formation energy is from the elements' crystals and molecules, whose runs had their own cutoff and k-meshes, with no correction. The electrons' responses are plain r²SCAN's. The spectrum is of independent electrons on a finer mesh, with the empty bands raised by HSE06's shift. Tauc's line is fitted where α is 30,000 to 200,000 per cm, and no gap is given where it ends well below the cells' lowest transitions. The index is at 633 nm, from ε∞ in a finite field, with that spectrum's dispersion.", "check_against_measurements": {"summary": "Against measurements on dense films and bulk glasses of oxides and oxynitrides, this method's mean error, and its root-mean-square error in a change, were: density 1% low and 5% (45 cases); Young's modulus 18% low and 21% (29 cases); index 1% high and 3% (34 cases); dielectric constant κ 3% low and 37% (76 cases); Tauc gap 13% low and 23% (31 cases, and 1 with no value). Over amorphous materials of all sorts, they were 1% high and 2% for 50 bond lengths, and 1% high and 13% for 53 coordination numbers. No formation energy or thermal conductivity was compared.", "properties": {"density": {"bar": "met", "least_change_taken_as_resolved": "12%"}, "Young's modulus": {"bar": "missed, with an error in a change of 21% (23% among films), against a bar of 11% and 64% for predicting no change", "least_change_taken_as_resolved": "26%"}, "refractive index": {"bar": "missed, with an error in a change of 4.1% among films, against a bar of 3.5% and 19% for predicting no change", "least_change_taken_as_resolved": "7%"}, "dielectric constant κ": {"bar": "missed, with an error in a change of 37% (45% among films), against a bar of 15% and 90% for predicting no change", "least_change_taken_as_resolved": "57%"}, "Tauc gap": {"bar": "missed, with an error in a change of 23%, against a bar of 9% and 39% for predicting no change", "least_change_taken_as_resolved": "26%"}, "mean bond length": {"bar": "missed, with an error in a change of 2.7% among films, against a bar of 2% and 22% for predicting no change", "least_change_taken_as_resolved": "4%"}, "mean coordination number": {"bar": "missed, with an error in a change of 13% (15% among films), against a bar of 10% and 69% for predicting no change", "least_change_taken_as_resolved": "17%"}}}, "atoms_in_the_cell": {"Al": 30, "Hf": 6, "Mg": 5, "O": 62}, "density_g_per_cm3": 4.406, "youngs_modulus_gpa": 163.04, "mean_coordination": 4.829, "mean_bond_length_angstrom": 1.884, "formation_energy_ev_per_atom": -3.303, "static_dielectric_constant": 10.035, "refractive_index": 1.754, "tauc_gap_ev": 6.069, "bulk_modulus_gpa": 130.821, "shear_modulus_gpa": 63.082, "electronic_dielectric_constant": 3.022, "hse06_gap_between_levels_at_gamma_ev": 5.775, "failures": [], "structure_from_the_learned_potential": {"cubic_cell_side_angstrom": 10.413, "positions_angstrom": {"Al": [[6.306, 4.048, 2.566], [9.507, 6.282, 9.832], [1.85, 5.684, 5.024], [9.994, 3.69, 9.144], [4.344, 5.323, 1.146], [5.485, 0.97, 9.92], [4.388, 9.504, 1.956], [4.052, 1.534, 7.033], [1.138, 5.224, 1.444], [4.003, 2.171, 1.655], [3.638, 7.112, 7.204], [7.833, 1.591, 1.256], [1.639, 5.63, 8.419], [4.633, 6.608, 3.68], [2.596, 2.477, 9.235], [7.908, 2.152, 4.167], [7.265, 6.709, 1.649], [2.595, 0.838, 3.887], [2.183, 8.16, 2.614], [0.794, 2.249, 0.921], [10.176, 10.384, 4.486], [6.838, 9.92, 7.564], [8.78, 1.778, 6.923], [4.622, 4.807, 8.584], [1.216, 3.017, 6.712], [4.969, 7.681, 9.797], [7.422, 3.448, 9.351], [9.254, 4.134, 2.148], [7.653, 8.818, 10.008], [2.222, 8.451, 9.815]], "Hf": [[4.912, 9.445, 5.309], [9.793, 8.86, 7.658], [9.738, 7.094, 3.987], [6.74, 7.174, 6.671], [10.003, 9.412, 1.156], [6.239, 3.985, 6.233]], "Mg": [[3.784, 3.623, 4.576], [2.057, 9.955, 6.77], [0.421, 3.078, 4.193], [9.609, 5.732, 6.7], [7.479, 9.484, 3.299]], "O": [[9.201, 2.721, 0.93], [4.493, 3.03, 6.305], [0.769, 3.607, 2.121], [5.51, 9.781, 3.398], [0.916, 1.173, 3.974], [2.632, 2.308, 0.619], [3.342, 8.533, 6.219], [8.492, 0.131, 7.351], [4.95, 5.857, 9.995], [0.449, 4.351, 7.695], [2.264, 1.81, 7.503], [8.036, 10.227, 1.421], [7.873, 7.505, 3.112], [6.045, 3.804, 8.389], [4.925, 5.699, 7.061], [9.346, 9.443, 9.659], [0.306, 9.691, 6.013], [5.386, 0.362, 6.909], [2.958, 4.239, 8.798], [7.732, 8.172, 8.23], [10.065, 5.809, 2.243], [3.536, 2.171, 3.303], [5.442, 7.338, 5.039], [2.789, 7.001, 8.921], [4.836, 0.684, 1.13], [6.33, 7.933, 0.532], [5.184, 7.904, 8.042], [6.785, 2.142, 10.348], [9.013, 7.553, 5.917], [0.593, 5.262, 10.125], [1.309, 8.202, 0.967], [9.005, 3.416, 3.722], [8.659, 7.367, 0.487], [0.79, 2.537, 9.573], [10.246, 6.862, 8.325], [4.913, 3.672, 1.457], [7.454, 2.404, 5.881], [7.661, 5.383, 6.606], [6.804, 9.092, 5.957], [3.336, 0.546, 5.48], [3.927, 7.829, 2.625], [2.762, 9.898, 2.774], [1.433, 7.22, 3.888], [6.487, 10.083, 9.325], [2.737, 5.723, 1.457], [8.688, 2.687, 8.398], [2.183, 6.124, 6.723], [5.589, 5.928, 2.318], [0.045, 5.461, 4.979], [8.569, 4.818, 9.549], [3.825, 8.841, 0.135], [3.438, 5.5, 4.235], [5.889, 4.149, 4.281], [8.517, 0.52, 4.236], [4.227, 1.658, 8.912], [1.345, 9.277, 8.511], [6.953, 2.287, 2.663], [10.208, 2.237, 6.09], [7.661, 4.885, 1.74], [10.096, 9.046, 3.246], [0.519, 0.597, 1.255], [1.918, 3.741, 5.279]]}}, "structure_relaxed_by_dft": {"cubic_cell_side_angstrom": 10.411, "positions_angstrom": {"Al": [[6.301, 4.047, 2.561], [9.513, 6.287, 9.833], [1.855, 5.684, 5.022], [9.994, 3.692, 9.124], [4.347, 5.328, 1.143], [5.482, 0.964, 9.922], [4.391, 9.505, 1.956], [4.044, 1.529, 7.034], [1.139, 5.235, 1.44], [4.001, 2.174, 1.657], [3.647, 7.105, 7.198], [7.827, 1.577, 1.262], [1.646, 5.627, 8.421], [4.639, 6.607, 3.683], [2.593, 2.474, 9.238], [7.894, 2.159, 4.168], [7.266, 6.707, 1.645], [2.593, 0.841, 3.884], [2.193, 8.155, 2.611], [0.781, 2.246, 0.924], [10.174, 10.389, 4.479], [6.831, 9.916, 7.56], [8.771, 1.781, 6.92], [4.626, 4.797, 8.583], [1.216, 3.016, 6.704], [4.973, 7.683, 9.789], [7.424, 3.446, 9.363], [9.25, 4.134, 2.143], [7.654, 8.828, 10.017], [2.225, 8.449, 9.815]], "Hf": [[4.905, 9.444, 5.307], [9.79, 8.869, 7.662], [9.738, 7.088, 3.985], [6.755, 7.18, 6.663], [10.0, 9.4, 1.161], [6.235, 3.989, 6.232]], "Mg": [[3.785, 3.623, 4.581], [2.055, 9.934, 6.766], [0.412, 3.092, 4.192], [9.609, 5.73, 6.695], [7.473, 9.473, 3.319]], "O": [[9.198, 2.701, 0.953], [4.489, 3.03, 6.312], [0.764, 3.615, 2.114], [5.512, 9.785, 3.397], [0.914, 1.184, 3.97], [2.625, 2.299, 0.624], [3.341, 8.526, 6.218], [8.486, 0.134, 7.349], [4.953, 5.86, 9.988], [0.457, 4.355, 7.687], [2.259, 1.818, 7.504], [8.024, 10.206, 1.414], [7.874, 7.496, 3.115], [6.048, 3.796, 8.394], [4.926, 5.691, 7.061], [9.35, 9.442, 9.657], [0.299, 9.691, 6.008], [5.375, 0.356, 6.909], [2.961, 4.237, 8.804], [7.734, 8.179, 8.229], [10.057, 5.814, 2.232], [3.541, 2.173, 3.308], [5.443, 7.338, 5.041], [2.793, 7.003, 8.915], [4.828, 0.686, 1.134], [6.33, 7.924, 0.531], [5.191, 7.904, 8.034], [6.785, 2.128, 10.347], [9.004, 7.544, 5.913], [0.608, 5.276, 10.113], [1.314, 8.193, 0.969], [8.992, 3.424, 3.721], [8.662, 7.373, 0.49], [0.785, 2.542, 9.573], [10.238, 6.866, 8.318], [4.912, 3.674, 1.448], [7.441, 2.399, 5.881], [7.663, 5.376, 6.612], [6.805, 9.1, 5.95], [3.328, 0.545, 5.482], [3.939, 7.832, 2.629], [2.762, 9.896, 2.776], [1.434, 7.224, 3.891], [6.482, 10.076, 9.323], [2.741, 5.729, 1.458], [8.684, 2.69, 8.397], [2.189, 6.119, 6.724], [5.591, 5.926, 2.319], [0.051, 5.451, 4.973], [8.58, 4.814, 9.557], [3.828, 8.841, 0.134], [3.44, 5.5, 4.234], [5.885, 4.144, 4.275], [8.519, 0.531, 4.218], [4.22, 1.645, 8.914], [1.347, 9.27, 8.508], [6.941, 2.285, 2.662], [10.196, 2.251, 6.088], [7.657, 4.882, 1.734], [10.087, 9.043, 3.251], [0.519, 0.591, 1.259], [1.92, 3.739, 5.274]]}}, "run_times": ["melt and quench on the learned potential PET-MAD-S 1.6 (with VASP's single points, to correct its pressure), 6 runs (100 to 103 atoms): 7,081 to 8,175 s each on 4 vCPUs (AMD EPYC).", "r²SCAN+rVV10 relaxation in VASP, 6 runs (100 to 103 atoms): 232 to 956 s each on 16 vCPUs (AMD EPYC, Intel Xeon).", "r²SCAN response to a field in VASP, 4 runs (100 to 103 atoms): 587 to 1,824 s each on 16 vCPUs (AMD EPYC, Intel Xeon).", "r²SCAN+rVV10 force constants in VASP, 4 runs (100 to 103 atoms): 550 to 1,174 s each on 16 vCPUs (AMD EPYC, Intel Xeon).", "r²SCAN+rVV10 elastic constants in VASP, 6 runs (100 to 103 atoms): 556 to 1,802 s each on 16 vCPUs (AMD EPYC, Intel Xeon).", "HSE06 levels in VASP, 4 runs (100 to 103 atoms): 139 to 210 s each on 16 vCPUs (AMD EPYC, Intel Xeon).", "r²SCAN optical spectrum in VASP, 4 runs (100 to 103 atoms): 403 to 924 s each on 16 vCPUs (AMD EPYC, Intel Xeon)."]}